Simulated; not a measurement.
{"material": "amorphous La₀.₈Zn₀.₂O₁.₄ on GaN", "family": "amorphous insulators on GaN and silicon carbide", "design": {"channel": "GaN", "host": "La", "guest": "Zn", "share": 0.2, "nitrogen": 0}, "what": "one cell of amorphous La₀.₈Zn₀.₂O₁.₄", "formula": "La32Zn8O56", "method": "Quenched from the melt with the learned potential PET-MAD, which also gave the vibrations, and relaxed with its cell in r²SCAN (our DFT code). The gap with vibrations is from one snapshot, so its difference from the gap at rest is noisy. A gap is at Γ. It passes over one filled level for every 20 anions, and up to as many empty ones that are spread over fewer than ten atoms. The optical permittivity is from r²SCAN in VASP.", "check_against_measurements": {"summary": "Barriers for holes were compared with 18 photoemission values from three groups, mostly of simple oxides on GaN. A change of insulator within one group's values was 0.63 eV off, against 1.03 eV for predicting no change, but among the metal oxides alone it was hardly better than predicting no change. Barriers for electrons failed the same check (1.6 eV off, no better than no change), and oxynitrides, the interface's own dipole and the other properties are unchecked.", "properties": {"barrier for holes": {"bar": "missed, with an error in a change of 0.63 eV, where 0.5 was allowed and predicting no change gives 1.03", "least_change_taken_as_resolved": "0.65 eV"}}, "failed": {"barrier for electrons": "an error in a change of 1.63 eV, against a bar of 0.50 and 1.60 for predicting no change"}}, "known_limit": "Against 12 measured cases on GaN and SiC, ten of this method's conduction edges were within about 0.8 eV, as often high as low. MgO's was about 3 eV too low, and that of an oxide of Al and Ti 1.5 eV too high. So a change in the barrier for electrons between insulators was no better than predicting none.", "caveats": ["By our own rule, a cell is partly crystallised if its cations' strongest Bragg peak is over half a perfect crystal's. Glassy ones have 0.15 to 0.4 of it, and some lie between.", "The hybrid's gaps of these glasses can miss those of real films by about 2 eV either way. Silica's is 9.9 eV against a measured 8.9 (Afanas'ev and Stesmans, 2000), and MgO's barriers on GaN are 2.3 eV for holes and 0.1 for electrons, against a measured 1.2 and 2.8 (Supardan and colleagues, 2019)."], "quench_ps": 13.8, "partly_crystallised": false, "density_g_cm3": 5.878, "optical_permittivity_zz": 4.088, "gap_ev": {"r2scan": 3.32, "hse06": 4.321, "dielectric_dependent_pbe0": 5.008, "dielectric_dependent_pbe0_with_vibrations": 4.84}, "cations": {"La": {"anions_around": 6.094, "median_bond_angstrom": 2.46}, "Zn": {"anions_around": 3.75, "median_bond_angstrom": 1.97}}, "largest_force_left_ev_angstrom": 0.048, "structure_from_learned_potential": {"lattice_angstrom": [[11.822, 0.0, 0.0], [0.0, 11.822, 0.0], [0.0, 0.0, 11.822]], "sites_fractional": [["La", 0.5631, 0.882, 0.5315], ["O", 0.8482, 0.9653, 0.5374], ["O", 0.9529, 0.7626, 0.4208], ["Zn", 0.3493, 0.8993, 0.0857], ["La", 0.268, 0.7124, 0.6819], ["La", 0.7479, 0.0786, 0.6565], ["La", 0.0031, 0.8648, 0.5938], ["La", 0.7, 0.4215, 0.6405], ["O", 0.3608, 0.5071, 0.6476], ["O", 0.1623, 0.0034, 0.3851], ["O", 0.56, 0.4178, 0.8058], ["La", 0.2188, 0.0924, 0.5672], ["O", 0.1733, 0.7335, 0.3401], ["Zn", 0.7629, 0.6689, 0.0859], ["O", 0.4346, 0.9463, 0.2217], ["La", 0.9929, 0.7386, 0.9339], ["La", 0.5065, 0.2, 0.4813], ["O", 0.409, 0.0142, 0.5064], ["La", 0.468, 0.5771, 0.4749], ["Zn", 0.6473, 0.9988, 0.0336], ["O", 0.4079, 0.7055, 0.3233], ["O", 0.1995, 0.8731, 0.5907], ["Zn", 0.0723, 0.6387, 0.4357], ["O", 0.648, 0.3524, 0.0684], ["Zn", 0.154, 0.5523, 0.9732], ["La", 0.9731, 0.2319, 0.7544], ["O", 0.0514, 0.9169, 0.9879], ["O", 0.0941, 0.2481, 0.4607], ["La", 0.1983, 0.4152, 0.5271], ["La", 0.4711, 0.0163, 0.8278], ["La", 0.6767, 0.2689, 0.8885], ["O", 0.4132, 0.7537, 0.5519], ["Zn", 0.4927, 0.5575, 0.731], ["O", 0.647, 0.0629, 0.4807], ["La", 0.0822, 0.1467, 0.2905], ["La", 0.7943, 0.6463, 0.3995], ["O", 0.8117, 0.4234, 0.2774], ["La", 0.9818, 0.5014, 0.1608], ["O", 0.8669, 0.6725, 0.2063], ["O", 0.088, 0.3776, 0.6981], ["La", 0.9343, 0.06, 0.0225], ["O", 0.3471, 0.3501, 0.9302], ["O", 0.3104, 0.1195, 0.7615], ["O", 0.6759, 0.8309, 0.3683], ["O", 0.3361, 0.8637, 0.8196], ["La", 0.6441, 0.7561, 0.8372], ["La", 0.6019, 0.4298, 0.261], ["O", 0.5687, 0.8806, 0.9701], ["O", 0.3598, 0.7403, 0.0871], ["O", 0.6184, 0.6166, 0.6433], ["O", 0.3195, 0.4677, 0.3793], ["O", 0.1708, 0.4544, 0.0982], ["La", 0.3913, 0.307, 0.7457], ["O", 0.7981, 0.7528, 0.9553], ["La", 0.0262, 0.8123, 0.2369], ["La", 0.3061, 0.8672, 0.404], ["O", 0.0462, 0.4978, 0.3513], ["O", 0.621, 0.9164, 0.7182], ["O", 0.554, 0.1267, 0.9741], ["O", 0.5706, 0.1897, 0.7161], ["O", 0.9679, 0.7406, 0.7412], ["O", 0.9868, 0.2546, 0.1214], ["O", 0.2026, 0.6602, 0.8702], ["O", 0.8535, 0.5137, 0.5507], ["O", 0.4743, 0.6491, 0.8644], ["La", 0.1795, 0.9943, 0.8496], ["O", 0.0745, 0.1558, 0.9156], ["La", 0.5469, 0.7632, 0.2125], ["La", 0.4407, 0.1285, 0.1447], ["La", 0.801, 0.2551, 0.1712], ["O", 0.6159, 0.6146, 0.0909], ["La", 0.4907, 0.4877, 0.993], ["O", 0.493, 0.253, 0.2897], ["O", 0.9903, 0.5372, 0.9385], ["O", 0.8298, 0.3853, 0.7909], ["La", 0.9727, 0.5348, 0.7259], ["O", 0.7387, 0.0626, 0.142], ["O", 0.3154, 0.0349, 0.0087], ["La", 0.2679, 0.602, 0.2207], ["O", 0.3297, 0.2614, 0.5592], ["O", 0.8683, 0.1861, 0.3377], ["O", 0.2633, 0.2245, 0.1986], ["Zn", 0.347, 0.3478, 0.2702], ["O", 0.0909, 0.6709, 0.1173], ["O", 0.8185, 0.1279, 0.8633], ["La", 0.9144, 0.3449, 0.4456], ["O", 0.9634, 0.9975, 0.2168], ["O", 0.0586, 0.0522, 0.6892], ["La", 0.7915, 0.9971, 0.3523], ["O", 0.4222, 0.4647, 0.1718], ["O", 0.6162, 0.6044, 0.3402], ["Zn", 0.3444, 0.7352, 0.9245], ["O", 0.1216, 0.6034, 0.5858], ["O", 0.5867, 0.3916, 0.4762], ["La", 0.1911, 0.2772, 0.0207], ["O", 0.8283, 0.249, 0.5985]]}, "structure_after_r2scan": {"lattice_angstrom": [[12.015, -0.177, 0.1], [-0.177, 11.837, 0.443], [0.1, 0.443, 11.668]], "sites_fractional": [["La", 0.557, 0.8751, 0.5424], ["O", 0.8472, 0.9627, 0.5459], ["O", 0.9516, 0.7578, 0.4269], ["Zn", 0.3773, 0.8937, 0.0789], ["La", 0.2666, 0.7003, 0.6744], ["La", 0.7405, 0.0729, 0.658], ["La", 0.0006, 0.859, 0.5945], ["La", 0.6988, 0.4109, 0.631], ["O", 0.3705, 0.5074, 0.6457], ["O", 0.1784, 0.0157, 0.3841], ["O", 0.5661, 0.4253, 0.8], ["La", 0.2226, 0.0832, 0.5737], ["O", 0.174, 0.7363, 0.3358], ["Zn", 0.7725, 0.6866, 0.0999], ["O", 0.4379, 0.9471, 0.222], ["La", 0.9892, 0.7343, 0.9286], ["La", 0.502, 0.1936, 0.4828], ["O", 0.4069, 0.0084, 0.5173], ["La", 0.4677, 0.5688, 0.4626], ["Zn", 0.6332, 0.0151, 0.0463], ["O", 0.4092, 0.7054, 0.3184], ["O", 0.1938, 0.8594, 0.5809], ["Zn", 0.067, 0.6369, 0.4389], ["O", 0.6513, 0.3548, 0.0653], ["Zn", 0.1576, 0.571, 0.9815], ["La", 0.9726, 0.2105, 0.7541], ["O", 0.0512, 0.8966, 0.0087], ["O", 0.0873, 0.2409, 0.4686], ["La", 0.1918, 0.4058, 0.5236], ["La", 0.464, 0.0251, 0.8255], ["La", 0.6771, 0.272, 0.8892], ["O", 0.4112, 0.7468, 0.5433], ["Zn", 0.5103, 0.5707, 0.7159], ["O", 0.6449, 0.06, 0.4822], ["La", 0.0807, 0.1493, 0.291], ["La", 0.7789, 0.6556, 0.4204], ["O", 0.8144, 0.4089, 0.2653], ["La", 0.9887, 0.5011, 0.1712], ["O", 0.8725, 0.6735, 0.2154], ["O", 0.0902, 0.3623, 0.7158], ["La", 0.9046, 0.0137, 0.0181], ["O", 0.3519, 0.3494, 0.9334], ["O", 0.3061, 0.1258, 0.7677], ["O", 0.6691, 0.8287, 0.3758], ["O", 0.3348, 0.8768, 0.8128], ["La", 0.6431, 0.7728, 0.8796], ["La", 0.6111, 0.4214, 0.2573], ["O", 0.5538, 0.8891, 0.9972], ["O", 0.3708, 0.7337, 0.0769], ["O", 0.6229, 0.6096, 0.5942], ["O", 0.3154, 0.4617, 0.3729], ["O", 0.1877, 0.4638, 0.1003], ["La", 0.3922, 0.3138, 0.7438], ["O", 0.8138, 0.8157, 0.9828], ["La", 0.0292, 0.8109, 0.2285], ["La", 0.3074, 0.8692, 0.397], ["O", 0.0542, 0.4927, 0.3619], ["O", 0.6111, 0.9164, 0.7313], ["O", 0.545, 0.134, 0.9757], ["O", 0.5689, 0.1973, 0.7076], ["O", 0.9486, 0.7232, 0.7399], ["O", 0.0042, 0.2959, 0.1377], ["O", 0.1989, 0.6806, 0.8673], ["O", 0.8542, 0.504, 0.5459], ["O", 0.4761, 0.6575, 0.8461], ["La", 0.1798, 0.9952, 0.875], ["O", 0.0533, 0.1447, 0.9336], ["La", 0.5516, 0.7647, 0.2094], ["La", 0.4212, 0.1374, 0.1405], ["La", 0.8191, 0.255, 0.1553], ["O", 0.6329, 0.643, 0.0507], ["La", 0.4901, 0.489, 0.985], ["O", 0.4808, 0.2521, 0.2875], ["O", 0.9953, 0.5361, 0.945], ["O", 0.831, 0.3774, 0.7918], ["La", 0.9718, 0.5183, 0.7312], ["O", 0.7416, 0.0615, 0.1436], ["O", 0.3204, 0.0278, 0.0087], ["La", 0.27, 0.6069, 0.2201], ["O", 0.3286, 0.2601, 0.5586], ["O", 0.8716, 0.1819, 0.3308], ["O", 0.2545, 0.233, 0.186], ["Zn", 0.3458, 0.3519, 0.2596], ["O", 0.0953, 0.6706, 0.1133], ["O", 0.8046, 0.1177, 0.8629], ["La", 0.9119, 0.338, 0.4394], ["O", 0.961, 0.9968, 0.2184], ["O", 0.0634, 0.0339, 0.7048], ["La", 0.79, 0.9962, 0.3562], ["O", 0.437, 0.476, 0.1704], ["O", 0.6227, 0.6029, 0.3176], ["Zn", 0.3481, 0.7428, 0.9139], ["O", 0.1224, 0.5906, 0.5889], ["O", 0.5893, 0.3843, 0.4677], ["La", 0.1713, 0.2976, 0.0109], ["O", 0.825, 0.2466, 0.6006]]}, "run_times": ["r²SCAN and HSE06 on the channel's crystal in our DFT code (4 atoms): 11 s on 16 vCPUs (Intel Xeon).", "melt, quench and vibrations of the glass with PET-MAD, 6 runs (96 atoms): 1,725 to 1,817 s each on 4 vCPUs (AMD EPYC).", "r²SCAN relaxation of the glass in our DFT code, 6 runs (96 atoms): 185 to 885 s each on 16 vCPUs (AMD EPYC).", "levels of the glass in our DFT code, once with HSE06 and twice with dielectric-dependent PBE0, 6 runs (96 atoms): 302 to 584 s each on 16 vCPUs (AMD EPYC, Intel Xeon).", "melt and quench of the insulator on the channel with PET-MAD, 10 runs (273 atoms): 921 to 1,652 s each on 16 vCPUs (AMD EPYC, Intel Xeon).", "r²SCAN relaxation of the stack in our DFT code, 10 runs (363 atoms): 417 to 1,070 s each on 16 vCPUs (AMD EPYC, Intel Xeon)."]}